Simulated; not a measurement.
{"formula": "HfV2O6", "space_group": "C2/m", "property": "refractive index and optical absorption", "method": {"name": "r²SCAN+U by independent particles, moved to HSE06's gap, without excitons, local fields, phonons or spin–orbit coupling", "program": "dft", "known_error": "We have no test on magnets, and in our tests on 54 other crystals with direct gaps over 1.2 eV, it missed the refractive index measured below the gap by 3% on average."}, "notes": ["The onsets share the error of HSE06's gap. In our tests on seven magnetic oxides of Ti or V, HSE06's gap was 0.9 to 2.2 eV wider than the measured one.", "The remaining notes are on the crystal's structure and ground state.", "r²SCAN+U can choose the wrong magnetic order, or give one to a crystal that really has none.", "A U can give moments to a compound with one d electron that really has none, as it does the metal SrVO₃, and VO₂, whose ions really pair."], "caution": "Some of these results are doubtful; see the notes after them.", "structure": {"cell": {"a": 10.33, "b": 3.385, "c": 7.069, "beta": 97.7}, "sites": [["Hf", "2a", 0, 0, 0], ["V", "4i", 0.2534, 0, 0.677], ["O", "4i", 0.1188, 0, 0.7857], ["O", "4i", 0.1926, 0, 0.4003], ["O", "4i", 0.397, 0, 0.8784]], "relaxed_in": "r²SCAN+U (U = 1 eV on V)", "starting_structure": "a calculated one from the Alexandria database"}, "values": {"refractive_index_at_long_wavelengths": 2.03, "electronic_permittivity": 4.13, "refractive_index_at_589_nm": 2.1, "refractive_index_at_589_nm_by_polarisation": {"at 41° from a": 2.03, "along b": 2.08, "at 33° from c": 2.19}, "birefringence_at_long_wavelengths": 0.15, "birefringence_at_589_nm": 0.164, "abbe_number": 18, "onset_of_direct_absorption_at_1_per_μm_eV": 3.0, "onset_above_band_gap_eV": 0.04, "onset_of_direct_absorption_at_10_per_μm_eV": 3.53, "direct_absorption_at_589_nm_per_μm": 0, "efficiency_of_an_ideal_solar_cell_0.5_μm_thick_by_direct_absorption_percent": 4.3}, "ground_state": {"method": "r²SCAN+U", "program": "dft", "energy_above_hull_meV_per_atom": 53, "magnetic_order": "antiferromagnetic"}, "notes_on_the_results": {"notes": ["Every transition is moved up by 1.54 eV, which makes the least direct gap 3.00 eV, as in HSE06. The band gap in HSE06 is 2.96 eV, and without phonons nothing is absorbed between the two.", "The transition across r²SCAN+U's least direct gap is weak: its Kane energy 2|p|²/m is 0.02 eV, as a mean over polarisations. No transition at that point up to 3.0 eV higher has a mean Kane energy of 1 eV.", "Some polarisation reaches 1 per μm at 3.00 eV, and at 3.08 eV all of them do, a spread of 0.08 eV. The first polarisation lies at 32° from c and the last along b, 90° apart.", "Up to 10 eV, the mean ε₂, smoothed, has peaks of 1.1 at 3.6 eV, 0.48 at 4.9 eV, 6.1 at 7.2 eV and 5.0 at 9.0 eV.", "Sunlight (AM1.5G) offers 2.1 mA/cm² above the band gap of 2.96 eV, of which a film 500 nm thick on a mirror, with no reflection at its front, absorbs 1.8. With only the radiative loss of a perfect absorber with that gap, a film's efficiency would be 4.3%. That is as uncertain as the absorption near the edge.", "The shift exceeds the gap that it corrects, so the strength of the absorption near the edge is uncertain. Where that absorption is strong, the index is uncertain too, even at long wavelengths. In a magnet one shift for all transitions is crude, and those within an ion's own shell, which colour many such crystals, are missing."]}, "run_times": {"this_property": ["HSE06 single point with band energies (18 atoms, 36 k-points, bands at 2 k-points, spin-polarised): 38 s on 16 vCPUs (AMD EPYC).", "r²SCAN+U single point with independent-particle optics, 2 runs (18 atoms, 192 k-points, spin-polarised): 20 s (1 k-point for the optics, 54 empty bands) and 19 min (84 empty bands) on 16 vCPUs.", "Together these used 5.3 vCPU-hours."]}}